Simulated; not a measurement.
{"formula": "Na3YbTa4O12", "space_group": "Pm", "property": "Bader charges", "method": {"name": "r²SCAN, with Bader's analysis of the density", "program": "our DFT code", "known_error": "In our tests on over 100 crystals, our DFT code's and VASP's mean charges of an element differed by 0.01 e in the median, and by about 0.3 e at most, in perchlorates, where our DFT code's match a calculation with all the electrons."}, "notes": ["A Bader charge is not an oxidation state: in a salt it's usually smaller, and in an alloy it also counts how the atoms share the space.", "Our own script averages the atoms' charges, and gives any maximum of the density on a bond between two like atoms of a non-metal or metalloid to those atoms.", "Electrons between the atoms, as in an electride, count as an atom's unless the density has a maximum there.", "The values leave out spin–orbit coupling.", "The remaining notes are on the crystal's structure and ground state.", "r²SCAN binds trivalent Yb too weakly, by about 0.6 eV for each Yb atom beyond its usual error, and divalent YbCl₂ by 0.4, in our tests against measurement. It also puts Yb's filled 4f levels too high, which narrows the gap of a compound of divalent Yb or closes it."], "values": {"mean_charges_e": {"Na": 0.89, "Yb": 1.76, "Ta": 2.91, "O": -1.34}, "mean_basin_volumes_Å3": {"Na": 8.1, "Yb": 13.5, "Ta": 9.3, "O": 13.5}}, "structure": {"cell": {"a": 5.465, "b": 7.802, "c": 5.551, "beta": 90.29}, "sites": [["Na", "1a", 0, 0, 0], ["Na", "1a", 0.508, 0, 0.5051], ["Na", "1b", 0.4969, 0.5, 0.4442], ["Yb", "1b", 0.0124, 0.5, 0.9253], ["Ta", "2c", 0.5051, 0.2479, 0.977], ["Ta", "2c", 1.0014, 0.2479, 0.4728], ["O", "1a", 0.0751, 0, 0.4646], ["O", "1a", 0.4352, 0, 0.9551], ["O", "1b", 0.5827, 0.5, -0.0022], ["O", "1b", 0.9306, 0.5, 0.4898], ["O", "2c", 0.2072, 0.2904, 0.1825], ["O", "2c", 0.287, 0.2948, 0.694], ["O", "2c", 0.7103, 0.2118, 0.2671], ["O", "2c", 0.7974, 0.222, 0.7696]], "relaxed_in": "r²SCAN", "starting_structure": "a guess, made by putting other elements into another crystal's structure, and relaxing or resizing it with learned potentials"}, "ground_state": {"method": "r²SCAN", "program": "our DFT code", "energy_above_hull_meV_per_atom": 7, "magnetic_order": "none"}, "notes_on_the_results": {"notes": ["The remaining notes are on the crystal's structure and ground state.", "Spin–orbit coupling takes the ground state's density of states at the Fermi level from 0.20 to 0.31 per eV per atom."]}, "run_times": {"this_property": ["Our DFT code, r²SCAN single point with Bader charges (20 atoms, 392 k-points): 97 s on 16 vCPUs (Intel Xeon)."]}}